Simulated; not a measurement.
{"material": "Cu₂Sb on Ga₂AsSb(110)", "family": "metallic compounds on III–V and II–VI semiconductors", "design": {"semiconductor": "Ga2AsSb", "face": "(110)", "contact": "Cu2Sb"}, "name": "Cu₂Sb on Ga₂AsSb(110)", "semiconductor": "Ga2AsSb", "semiconductor_face": "(110)", "contact": "Cu2Sb", "contact_structure": "relaxed from COD 9008317", "contact_space_group": "P4/nmm", "spin": "none, so any magnetic order is left out", "terminating_element": null, "segregated_element": null, "method": "Periodic cells of alternating semiconductor and contact, each with two interfaces and its own orientation of the contact, which takes the strain. The learned potential PET-MAD chose each cell's endings and arrangement. Our DFT code then relaxed all but the semiconductor's middle in r²SCAN (PAW, 480 eV). A barrier joins r²SCAN's Fermi level to the bulk's HSE06 band edges through the electrostatic potential in that middle, with spin–orbit coupling in the valence edge. It and the interface energy are means of the cell's two interfaces. The interface energy is against the bulk semiconductor and the strained contact, whose strain energy is the learned potential's, at the chemical potentials given, which are in the middle of any range that is left free, and against the pure element for any added atoms. That with no reservoir has each cell at the potentials that favour it least, of those that the two crystals allow with the difference between the two mixed elements held as given. A relaxation has settled once its forces are under 0.12 eV/Å and the next step promises under 0.03 eV, or once they are under 0.35 eV/Å and two steps have gained under 0.03 eV.", "check_against_measurements": {"summary": "This method failed its comparison with measurements on such contacts. Against 47 published barriers of cleanly laid contacts on III–V crystals, nearly all pure metals and two on an antimony-covered face, it was 0.30 eV off (root mean square), and 0.19 eV too low on average. The difference between two contacts on one crystal was 0.22 eV off, which is worse than the 0.17 eV of predicting none, though the difference between two semiconductors under one metal did beat that. These compounds, the ordered alloys and interface energies are unchecked. So these values are this method's, and aren't known to be a real contact's.", "properties": {}}, "notes": ["arsenic's chemical potential is against its layers as r²SCAN relaxed them, which lie much further apart than in grey arsenic", "every interface is clean and at 0 K; the search lets the outer 3 to 4 Å of each crystal mix, which for a reactive metal can take up most or all of the contact, as that may be only 11 Å thick", "the search is short and can miss the lowest arrangement, and the barriers have no image lowering or band bending", "the k-mesh is shifted to leave out the zone's centre, so states at a band's very edge aren't sampled; a negative barrier means that the Fermi level lies in the band, and its size is rough", "VASP supplied the band edges' small steps from the k-mesh to the true extrema, and the spin–orbit shift", "the two mixed elements' chemical potentials differ as the energies of formation of GaAs and GaSb do, or as nearly as the contact allows", "Ga₂AsSb is an ordered crystal, which stands for the alloy with equal parts", "a parent compound's calculated gap is 0.2 to 0.4 eV too narrow, so this crystal's is probably narrower than the real alloy's"], "caution": "Some of these results are doubtful; see the notes after them.", "electron_barrier_eV": 0.16, "hole_barrier_eV": 0.25, "hse06_band_gap_eV": 0.41, "interface_energy_J_per_m2": 0.53, "interface_energy_with_no_reservoir_J_per_m2": 0.53, "values_are": "means over the cells", "cells_without_a_result": 0, "barrier_standard_error_eV": 0.07, "barrier_standard_error_is": "from the 0.14 eV by which such a contact's cells usually scatter", "chemical_potentials_against_the_elements_eV": {"Ga": -0.43, "As": -0.41, "Sb": 0.03, "Cu": 0.03}, "cells": [{"contact_face": "(100)", "contact_strains_percent": [4.3, -2.4], "area_angstrom2": 49.3, "formula": "As12Cu30Ga26Sb30", "electron_barrier_eV": 0.24, "hole_barrier_eV": 0.17, "interface_energy_J_per_m2": 0.39, "rough_electron_barriers_at_the_semiconductors_upper_and_lower_faces_from_the_field_in_its_middle_eV": [0.17, 0.31], "k_mesh": [4, 4, 1], "largest_force_eV_per_angstrom": 0.073, "relaxation_settled": true, "thickest_mixed_layer_angstrom": 0.0, "contact_atoms": 46, "contact_atoms_over_3.6_angstrom_from_the_semiconductors": 36, "structure_from_the_learned_potential": {"lattice_angstrom": [[4.176, 5.905, 0.0], [-4.176, 5.905, 0.0], [-1.972, -2.965, 43.458]], "species": ["Sb", "Cu", "Sb", "Cu", "Cu", "Cu", "Cu", "Cu", "Sb", "Cu", "Sb", "Sb", "Sb", "Ga", "Ga", "As", "Ga", "As", "Ga", "Ga", "Ga", "Sb", "Sb", "As", "Ga", "As", "Ga", "Ga", "Sb", "Ga", "Sb", "As", "Ga", "As", "Ga", "Ga", "Sb", "Ga", "Sb", "As", "Ga", "As", "Ga", "Ga", "Sb", "Ga", "Sb", "As", "As", "Ga", "Ga", "Ga", "Ga", "Sb", "Sb", "As", "As", "Ga", "Ga", "Ga", "Ga", "Sb", "Sb", "Sb", "Cu", "Cu", "Cu", "Sb", "Cu", "Cu", "Cu", "Sb", "Sb", "Cu", "Sb", "Sb", "Cu", "Cu", "Cu", "Cu", "Sb", "Sb", "Cu", "Cu", "Cu", "Cu", "Sb", "Sb", "Cu", "Cu", "Cu", "Cu", "Sb", "Sb", "Cu", "Cu", "Cu", "Cu"], "cartesian_positions_angstrom": [[-2.218, 7.742, -15.819], [-2.178, 4.21, -15.824], [1.99, 7.433, -15.683], [0.001, 11.791, -15.732], [-0.185, 5.913, -15.609], [1.955, 4.522, -15.361], [-2.162, 5.84, -13.94], [-0.312, 7.658, -13.733], [-0.262, 10.306, -13.605], [1.968, 8.974, -13.617], [0.057, 4.309, -13.528], [-2.072, 7.492, -11.69], [2.061, 7.48, -11.582], [-0.01, 11.812, -11.381], [-0.013, 5.86, -11.308], [0.011, 10.366, -9.366], [-2.07, 8.985, -9.47], [0.007, 4.423, -9.319], [2.086, 8.98, -9.433], [-0.002, 11.73, -7.291], [0.004, 5.817, -7.279], [-2.082, 7.398, -7.349], [2.085, 7.401, -7.323], [0.0, 10.334, -5.22], [2.088, 3.055, -5.22], [0.0, 4.429, -5.22], [-2.088, 3.055, -5.22], [0.0, 11.708, -3.132], [-2.088, 7.381, -3.132], [0.0, 5.803, -3.132], [2.088, 7.381, -3.132], [0.0, 10.334, -1.044], [2.088, 3.055, -1.044], [0.0, 4.429, -1.044], [-2.088, 3.055, -1.044], [0.0, 11.708, 1.044], [-2.088, 7.381, 1.044], [0.0, 5.803, 1.044], [2.088, 7.381, 1.044], [0.0, 10.334, 3.132], [2.088, 3.055, 3.132], [0.0, 4.429, 3.132], [-2.088, 3.055, 3.132], [0.0, 11.708, 5.22], [-2.088, 7.381, 5.22], [0.0, 5.803, 5.22], [2.088, 7.381, 5.22], [-0.001, 10.32, 7.28], [-0.001, 4.428, 7.302], [2.091, 8.951, 7.318], [-2.093, 8.95, 7.318], [-0.003, 11.702, 9.338], [-0.003, 5.816, 9.378], [2.094, 7.384, 9.424], [-2.099, 7.384, 9.424], [-0.003, 10.295, 11.384], [-0.003, 4.451, 11.466], [2.106, 8.958, 11.532], [-2.113, 8.959, 11.532], [-0.002, 11.779, 13.321], [-0.0, 5.882, 13.492], [-2.102, 7.461, 13.705], [2.099, 7.463, 13.706], [0.001, 10.365, 15.675], [0.009, 1.229, 15.889], [2.163, 8.765, 15.872], [-2.166, 8.768, 15.868], [-0.001, 4.599, 15.89], [-0.002, 8.723, 17.692], [-2.108, 4.456, 17.69], [2.11, 4.46, 17.686], [2.074, 7.014, 17.811], [-2.07, 7.012, 17.804], [-0.002, 2.85, 17.832], [0.01, 4.617, 19.828], [0.011, 10.522, 19.708], [0.012, 7.226, 19.713], [0.017, 1.317, 19.784], [2.106, 8.807, 19.758], [-2.079, 8.812, 19.741], [-2.071, 7.042, 21.744], [2.099, 7.048, 21.779], [-2.077, 4.423, 21.779], [2.097, 4.432, 21.759], [0.013, 2.87, 21.822], [0.009, 8.775, 21.714], [0.005, 4.636, 23.824], [0.006, 10.524, 23.711], [0.015, 7.256, 23.76], [0.02, 1.306, 23.784], [2.108, 8.799, 23.801], [-2.086, 8.796, 23.759], [-2.028, 7.035, 25.738], [2.079, 7.067, 25.81], [-2.045, 4.442, 25.845], [2.07, 4.465, 25.756], [0.026, 2.793, 25.791], [0.019, 8.834, 25.748]]}, "structure_relaxed_in_r2scan": {"lattice_angstrom": [[4.176, 5.905, 0.0], [-4.176, 5.905, 0.0], [-1.972, -2.97, 43.425]], "species": ["Sb", "Cu", "Sb", "Cu", "Cu", "Cu", "Cu", "Cu", "Sb", "Cu", "Sb", "Sb", "Sb", "Ga", "Ga", "As", "Ga", "As", "Ga", "Ga", "Ga", "Sb", "Sb", "As", "Ga", "As", "Ga", "Ga", "Sb", "Ga", "Sb", "As", "Ga", "As", "Ga", "Ga", "Sb", "Ga", "Sb", "As", "Ga", "As", "Ga", "Ga", "Sb", "Ga", "Sb", "As", "As", "Ga", "Ga", "Ga", "Ga", "Sb", "Sb", "As", "As", "Ga", "Ga", "Ga", "Ga", "Sb", "Sb", "Sb", "Cu", "Cu", "Cu", "Sb", "Cu", "Cu", "Cu", "Sb", "Sb", "Cu", "Sb", "Sb", "Cu", "Cu", "Cu", "Cu", "Sb", "Sb", "Cu", "Cu", "Cu", "Cu", "Sb", "Sb", "Cu", "Cu", "Cu", "Cu", "Sb", "Sb", "Cu", "Cu", "Cu", "Cu"], "cartesian_positions_angstrom": [[-2.232, 7.726, -15.779], [-2.172, 4.173, -15.825], [1.981, 7.418, -15.661], [-0.008, 11.791, -15.719], [-0.191, 5.912, -15.646], [1.962, 4.507, -15.37], [-2.181, 5.804, -13.961], [-0.335, 7.634, -13.712], [-0.261, 10.293, -13.595], [1.963, 8.968, -13.584], [0.041, 4.336, -13.528], [-2.073, 7.475, -11.664], [2.08, 7.479, -11.546], [-0.011, 11.794, -11.374], [0.004, 5.873, -11.294], [0.009, 10.366, -9.356], [-2.068, 8.98, -9.466], [0.017, 4.426, -9.311], [2.091, 8.997, -9.415], [0.002, 11.729, -7.283], [0.005, 5.818, -7.27], [-2.08, 7.4, -7.346], [2.088, 7.402, -7.322], [0.0, 10.334, -5.22], [2.088, 3.055, -5.22], [0.0, 4.429, -5.22], [-2.088, 3.055, -5.22], [0.0, 11.708, -3.132], [-2.088, 7.381, -3.132], [0.0, 5.803, -3.132], [2.088, 7.381, -3.132], [0.0, 10.334, -1.044], [2.088, 3.055, -1.044], [0.0, 4.429, -1.044], [-2.088, 3.055, -1.044], [0.0, 11.708, 1.044], [-2.088, 7.381, 1.044], [0.0, 5.803, 1.044], [2.088, 7.381, 1.044], [0.0, 10.334, 3.132], [2.088, 3.055, 3.132], [0.0, 4.429, 3.132], [-2.088, 3.055, 3.132], [0.0, 11.708, 5.22], [-2.088, 7.381, 5.22], [0.0, 5.803, 5.22], [2.088, 7.381, 5.22], [-0.001, 10.321, 7.281], [-0.001, 4.425, 7.297], [2.089, 8.943, 7.322], [-2.091, 8.944, 7.322], [-0.001, 11.697, 9.336], [-0.002, 5.798, 9.367], [2.09, 7.377, 9.425], [-2.093, 7.378, 9.425], [-0.0, 10.293, 11.387], [-0.002, 4.419, 11.442], [2.099, 8.943, 11.538], [-2.101, 8.945, 11.536], [0.0, 11.779, 13.335], [-0.001, 5.831, 13.476], [-2.079, 7.434, 13.695], [2.079, 7.43, 13.698], [-0.003, 10.444, 15.748], [0.001, 1.383, 15.851], [2.035, 8.719, 15.861], [-2.038, 8.719, 15.86], [-0.005, 4.345, 15.753], [-0.004, 8.724, 17.72], [-2.077, 4.458, 17.633], [2.064, 4.466, 17.621], [2.075, 7.016, 17.87], [-2.075, 7.01, 17.859], [0.002, 2.846, 17.904], [0.018, 4.655, 19.829], [0.016, 10.511, 19.76], [0.013, 7.266, 19.769], [0.014, 1.295, 19.824], [2.128, 8.844, 19.753], [-2.095, 8.844, 19.741], [-2.074, 7.053, 21.744], [2.101, 7.062, 21.759], [-2.086, 4.45, 21.761], [2.1, 4.458, 21.749], [0.012, 2.888, 21.813], [0.006, 8.792, 21.776], [0.012, 4.653, 23.777], [0.012, 10.549, 23.726], [0.018, 7.263, 23.78], [0.022, 1.324, 23.777], [2.11, 8.813, 23.765], [-2.078, 8.805, 23.735], [-2.046, 7.049, 25.717], [2.093, 7.064, 25.749], [-2.055, 4.468, 25.817], [2.076, 4.468, 25.756], [0.017, 2.826, 25.754], [0.031, 8.822, 25.754]]}}, {"contact_face": "(001)", "contact_strains_percent": [4.3, -1.7], "area_angstrom2": 98.6, "formula": "As24Cu69Ga52Sb64", "electron_barrier_eV": 0.15, "hole_barrier_eV": 0.26, "interface_energy_J_per_m2": 0.5, "k_mesh": [4, 2, 1], "largest_force_eV_per_angstrom": 0.025, "relaxation_settled": true, "thickest_mixed_layer_angstrom": 0.0, "contact_atoms": 105, "contact_atoms_over_3.6_angstrom_from_the_semiconductors": 85, "structure_from_the_learned_potential": {"lattice_angstrom": [[8.351, 0.0, 0.0], [0.0, 11.811, 0.0], [-2.124, 1.962, 45.552]], "species": ["Cu", "Cu", "Cu", "Cu", "Cu", "Cu", "Cu", "Cu", "Cu", "Cu", "Cu", "Cu", "Cu", "Cu", "Sb", "Sb", "Sb", "Sb", "Cu", "Cu", "Sb", "Sb", "Sb", "Sb", "Sb", "Sb", "Ga", "Ga", "Ga", "Ga", "As", "As", "Ga", "Ga", "As", "As", "Ga", "Ga", "Ga", "Ga", "Ga", "Ga", "Sb", "Sb", "Sb", "Sb", "As", "Ga", "As", "Ga", "As", "Ga", "As", "Ga", "Ga", "Sb", "Ga", "Sb", "Ga", "Sb", "Ga", "Sb", "As", "Ga", "As", "Ga", "As", "Ga", "As", "Ga", "Ga", "Sb", "Ga", "Sb", "Ga", "Sb", "Ga", "Sb", "As", "Ga", "As", "Ga", "As", "Ga", "As", "Ga", "Ga", "Sb", "Ga", "Sb", "Ga", "Sb", "Ga", "Sb", "As", "As", "As", "As", "Ga", "Ga", "Ga", "Ga", "Ga", "Ga", "Ga", "Ga", "Sb", "Sb", "Sb", "Sb", "As", "As", "Ga", "Ga", "As", "As", "Ga", "Ga", "Ga", "Ga", "Ga", "Ga", "Sb", "Sb", "Sb", "Sb", "Sb", "Sb", "Cu", "Cu", "Sb", "Sb", "Sb", "Sb", "Cu", "Cu", "Cu", "Cu", "Cu", "Cu", "Cu", "Cu", "Cu", "Cu", "Cu", "Cu", "Cu", "Cu", "Cu", "Cu", "Cu", "Cu", "Cu", "Cu", "Cu", "Sb", "Sb", "Sb", "Sb", "Sb", "Sb", "Sb", "Sb", "Sb", "Sb", "Sb", "Sb", "Cu", "Cu", "Cu", "Cu", "Cu", "Cu", "Cu", "Cu", "Cu", "Cu", "Cu", "Cu", "Cu", "Cu", "Cu", "Cu", "Cu", "Cu", "Cu", "Cu", "Cu", "Cu", "Cu", "Cu", "Sb", "Sb", "Sb", "Sb", "Sb", "Sb", "Sb", "Sb", "Sb", "Sb", "Sb", "Sb", "Cu", "Cu", "Cu", "Cu", "Cu", "Cu"], "cartesian_positions_angstrom": [[4.215, 10.344, -16.002], [0.039, 10.347, -16.002], [6.315, 8.523, -15.901], [2.144, 8.523, -15.901], [6.299, 0.513, -15.702], [2.122, 0.513, -15.702], [4.233, 6.356, -15.668], [0.058, 6.352, -15.668], [0.008, 2.509, -15.586], [4.184, 2.509, -15.585], [2.088, 4.514, -15.537], [6.264, 4.514, -15.536], [2.166, 6.737, -14.19], [6.342, 6.737, -14.19], [4.211, 0.275, -14.106], [0.035, 0.275, -14.104], [4.245, 8.537, -14.154], [0.069, 8.536, -14.16], [2.097, 2.455, -14.002], [6.273, 2.455, -14.002], [-0.009, 4.475, -13.787], [4.167, 4.476, -13.787], [2.082, 7.22, -11.613], [6.258, 7.22, -11.613], [2.101, 1.823, -11.51], [6.276, 1.823, -11.51], [0.012, 12.088, -11.287], [4.187, 12.087, -11.287], [8.347, 5.695, -11.224], [4.172, 5.696, -11.224], [0.006, 10.355, -9.512], [4.182, 10.355, -9.512], [6.269, 8.968, -9.591], [2.094, 8.967, -9.591], [8.355, 4.403, -9.174], [4.179, 4.403, -9.174], [2.092, 3.097, -9.259], [6.268, 3.097, -9.259], [0.001, 11.65, -7.335], [4.177, 11.65, -7.335], [0.002, 5.892, -7.23], [4.178, 5.892, -7.23], [6.266, 7.465, -7.375], [2.09, 7.465, -7.375], [6.264, 1.411, -7.282], [2.089, 1.411, -7.282], [0.0, 10.334, -5.22], [6.264, 8.96, -5.22], [0.0, 4.429, -5.22], [6.264, 3.055, -5.22], [4.176, 10.334, -5.22], [2.088, 8.96, -5.22], [4.176, 4.429, -5.22], [2.088, 3.055, -5.22], [0.0, 11.708, -3.132], [6.264, 7.381, -3.132], [0.0, 5.803, -3.132], [6.264, 1.476, -3.132], [4.176, 11.708, -3.132], [2.088, 7.381, -3.132], [4.176, 5.803, -3.132], [2.088, 1.476, -3.132], [0.0, 10.334, -1.044], [6.264, 8.96, -1.044], [0.0, 4.429, -1.044], [6.264, 3.055, -1.044], [4.176, 10.334, -1.044], [2.088, 8.96, -1.044], [4.176, 4.429, -1.044], [2.088, 3.055, -1.044], [0.0, 11.708, 1.044], [6.264, 7.381, 1.044], [0.0, 5.803, 1.044], [6.264, 1.476, 1.044], [4.176, 11.708, 1.044], [2.088, 7.381, 1.044], [4.176, 5.803, 1.044], [2.088, 1.476, 1.044], [0.0, 10.334, 3.132], [6.264, 8.96, 3.132], [0.0, 4.429, 3.132], [6.264, 3.055, 3.132], [4.176, 10.334, 3.132], [2.088, 8.96, 3.132], [4.176, 4.429, 3.132], [2.088, 3.055, 3.132], [0.0, 11.708, 5.22], [6.264, 7.381, 5.22], [0.0, 5.803, 5.22], [6.264, 1.476, 5.22], [4.176, 11.708, 5.22], [2.088, 7.381, 5.22], [4.176, 5.803, 5.22], [2.088, 1.476, 5.22], [4.175, 4.438, 7.292], [8.35, 4.438, 7.292], [4.173, 10.314, 7.299], [8.349, 10.314, 7.3], [2.087, 3.044, 7.314], [6.263, 3.044, 7.312], [6.261, 8.952, 7.321], [2.085, 8.952, 7.321], [4.17, 5.888, 9.306], [8.347, 5.888, 9.306], [8.349, 11.635, 9.411], [4.171, 11.635, 9.41], [2.084, 1.397, 9.374], [6.26, 1.395, 9.368], [6.259, 7.458, 9.475], [2.083, 7.458, 9.474], [4.168, 4.389, 11.245], [8.347, 4.389, 11.245], [6.256, 3.091, 11.334], [2.081, 3.084, 11.348], [8.349, 10.353, 11.602], [4.167, 10.354, 11.602], [6.258, 8.969, 11.69], [2.083, 8.957, 11.695], [0.005, 5.68, 13.291], [4.172, 5.68, 13.292], [8.351, 0.294, 13.356], [4.165, 0.294, 13.358], [6.259, 1.828, 13.588], [2.083, 1.838, 13.614], [6.264, 7.191, 13.683], [2.088, 7.195, 13.706], [8.349, 4.48, 15.872], [4.177, 4.476, 15.871], [6.268, 2.549, 16.051], [2.089, 2.559, 16.092], [4.208, 8.532, 16.2], [8.297, 8.535, 16.2], [8.315, 0.269, 16.167], [4.195, 0.266, 16.166], [6.251, 6.659, 16.247], [2.075, 6.687, 16.275], [6.252, 10.364, 16.662], [4.198, 2.486, 17.673], [-0.025, 2.489, 17.674], [6.26, 4.508, 17.659], [2.085, 4.534, 17.652], [2.078, 0.479, 17.762], [4.187, 6.367, 17.752], [8.316, 6.369, 17.752], [6.254, 0.698, 17.854], [2.077, 8.551, 17.93], [6.254, 8.371, 18.065], [0.039, 10.334, 18.106], [4.103, 10.332, 18.103], [4.15, 0.629, 19.433], [4.128, 8.252, 19.446], [4.159, 4.43, 19.35], [8.359, 0.632, 19.433], [8.382, 8.252, 19.446], [8.359, 4.432, 19.35], [2.084, 2.541, 19.479], [2.072, 10.455, 19.74], [2.077, 6.384, 19.562], [6.259, 2.602, 19.569], [6.246, 10.475, 19.697], [6.253, 6.325, 19.626], [4.174, 0.566, 22.078], [4.171, 8.384, 22.057], [4.161, 4.476, 22.012], [8.346, 0.566, 22.078], [8.342, 8.384, 22.057], [8.358, 4.476, 22.012], [2.086, 2.538, 22.173], [2.09, 10.377, 22.313], [2.089, 6.418, 22.216], [6.261, 2.527, 22.218], [6.266, 10.372, 22.282], [6.265, 6.428, 22.244], [2.082, 0.596, 23.825], [2.077, 8.367, 23.835], [2.08, 4.476, 23.821], [6.258, 0.572, 23.832], [6.252, 8.384, 23.841], [6.255, 4.478, 23.821], [4.162, 2.558, 23.83], [4.182, 10.349, 23.833], [4.168, 6.409, 23.827], [8.35, 2.558, 23.83], [8.34, 10.349, 23.833], [8.355, 6.409, 23.827], [4.169, 0.545, 25.362], [4.163, 8.366, 25.427], [4.169, 4.489, 25.47], [8.349, 0.545, 25.362], [8.343, 8.366, 25.427], [8.346, 4.49, 25.47], [2.079, 2.547, 25.618], [2.083, 10.373, 25.58], [2.084, 6.425, 25.634], [6.254, 2.545, 25.609], [6.259, 10.372, 25.594], [6.26, 6.427, 25.627], [4.179, 0.618, 27.929], [4.188, 8.326, 28.058], [4.16, 4.521, 28.138], [8.355, 0.618, 27.929], [8.365, 8.326, 28.058], [8.334, 4.521, 28.138], [2.089, 2.602, 28.242], [2.103, 10.22, 28.205], [2.075, 6.394, 28.291], [6.264, 2.603, 28.238], [6.279, 10.219, 28.213], [6.251, 6.394, 28.288]]}, "structure_relaxed_in_r2scan": {"lattice_angstrom": [[8.351, 0.0, 0.0], [0.0, 11.811, 0.0], [-2.119, 1.949, 45.564]], "species": ["Cu", "Cu", "Cu", "Cu", "Cu", "Cu", "Cu", "Cu", "Cu", "Cu", "Cu", "Cu", "Cu", "Cu", "Sb", "Sb", "Sb", "Sb", "Cu", "Cu", "Sb", "Sb", "Sb", "Sb", "Sb", "Sb", "Ga", "Ga", "Ga", "Ga", "As", "As", "Ga", "Ga", "As", "As", "Ga", "Ga", "Ga", "Ga", "Ga", "Ga", "Sb", "Sb", "Sb", "Sb", "As", "Ga", "As", "Ga", "As", "Ga", "As", "Ga", "Ga", "Sb", "Ga", "Sb", "Ga", "Sb", "Ga", "Sb", "As", "Ga", "As", "Ga", "As", "Ga", "As", "Ga", "Ga", "Sb", "Ga", "Sb", "Ga", "Sb", "Ga", "Sb", "As", "Ga", "As", "Ga", "As", "Ga", "As", "Ga", "Ga", "Sb", "Ga", "Sb", "Ga", "Sb", "Ga", "Sb", "As", "As", "As", "As", "Ga", "Ga", "Ga", "Ga", "Ga", "Ga", "Ga", "Ga", "Sb", "Sb", "Sb", "Sb", "As", "As", "Ga", "Ga", "As", "As", "Ga", "Ga", "Ga", "Ga", "Ga", "Ga", "Sb", "Sb", "Sb", "Sb", "Sb", "Sb", "Cu", "Cu", "Sb", "Sb", "Sb", "Sb", "Cu", "Cu", "Cu", "Cu", "Cu", "Cu", "Cu", "Cu", "Cu", "Cu", "Cu", "Cu", "Cu", "Cu", "Cu", "Cu", "Cu", "Cu", "Cu", "Cu", "Cu", "Sb", "Sb", "Sb", "Sb", "Sb", "Sb", "Sb", "Sb", "Sb", "Sb", "Sb", "Sb", "Cu", "Cu", "Cu", "Cu", "Cu", "Cu", "Cu", "Cu", "Cu", "Cu", "Cu", "Cu", "Cu", "Cu", "Cu", "Cu", "Cu", "Cu", "Cu", "Cu", "Cu", "Cu", "Cu", "Cu", "Sb", "Sb", "Sb", "Sb", "Sb", "Sb", "Sb", "Sb", "Sb", "Sb", "Sb", "Sb", "Cu", "Cu", "Cu", "Cu", "Cu", "Cu"], "cartesian_positions_angstrom": [[4.211, 10.357, -15.987], [0.036, 10.362, -15.988], [6.305, 8.516, -15.893], [2.134, 8.516, -15.893], [6.294, 0.546, -15.733], [2.116, 0.546, -15.733], [4.228, 6.367, -15.696], [0.052, 6.366, -15.7], [0.003, 2.546, -15.594], [4.179, 2.544, -15.591], [2.082, 4.504, -15.566], [6.259, 4.505, -15.566], [2.15, 6.709, -14.207], [6.33, 6.71, -14.207], [4.204, 0.299, -14.127], [0.029, 0.304, -14.128], [4.229, 8.533, -14.164], [0.053, 8.531, -14.17], [2.09, 2.462, -14.013], [6.266, 2.461, -14.013], [-0.014, 4.507, -13.809], [4.162, 4.506, -13.806], [2.09, 7.206, -11.613], [6.266, 7.206, -11.614], [2.098, 1.828, -11.52], [6.275, 1.828, -11.521], [0.011, 12.092, -11.282], [4.186, 12.092, -11.285], [8.355, 5.692, -11.205], [4.179, 5.693, -11.206], [0.004, 10.348, -9.508], [4.18, 10.348, -9.509], [6.268, 8.956, -9.593], [2.092, 8.956, -9.593], [8.357, 4.394, -9.16], [4.181, 4.395, -9.161], [2.093, 3.086, -9.26], [6.269, 3.086, -9.26], [0.002, 11.65, -7.336], [4.178, 11.649, -7.336], [0.003, 5.9, -7.226], [4.179, 5.9, -7.226], [6.266, 7.467, -7.375], [2.091, 7.467, -7.375], [6.266, 1.407, -7.281], [2.09, 1.407, -7.281], [0.0, 10.334, -5.22], [6.264, 8.96, -5.22], [0.0, 4.429, -5.22], [6.264, 3.055, -5.22], [4.176, 10.334, -5.22], [2.088, 8.96, -5.22], [4.176, 4.429, -5.22], [2.088, 3.055, -5.22], [0.0, 11.708, -3.132], [6.264, 7.381, -3.132], [0.0, 5.803, -3.132], [6.264, 1.476, -3.132], [4.176, 11.708, -3.132], [2.088, 7.381, -3.132], [4.176, 5.803, -3.132], [2.088, 1.476, -3.132], [0.0, 10.334, -1.044], [6.264, 8.96, -1.044], [0.0, 4.429, -1.044], [6.264, 3.055, -1.044], [4.176, 10.334, -1.044], [2.088, 8.96, -1.044], [4.176, 4.429, -1.044], [2.088, 3.055, -1.044], [0.0, 11.708, 1.044], [6.264, 7.381, 1.044], [0.0, 5.803, 1.044], [6.264, 1.476, 1.044], [4.176, 11.708, 1.044], [2.088, 7.381, 1.044], [4.176, 5.803, 1.044], [2.088, 1.476, 1.044], [0.0, 10.334, 3.132], [6.264, 8.96, 3.132], [0.0, 4.429, 3.132], [6.264, 3.055, 3.132], [4.176, 10.334, 3.132], [2.088, 8.96, 3.132], [4.176, 4.429, 3.132], [2.088, 3.055, 3.132], [0.0, 11.708, 5.22], [6.264, 7.381, 5.22], [0.0, 5.803, 5.22], [6.264, 1.476, 5.22], [4.176, 11.708, 5.22], [2.088, 7.381, 5.22], [4.176, 5.803, 5.22], [2.088, 1.476, 5.22], [4.175, 4.434, 7.292], [8.351, 4.433, 7.291], [4.174, 10.314, 7.294], [8.35, 10.314, 7.294], [2.087, 3.041, 7.319], [6.263, 3.042, 7.316], [6.262, 8.955, 7.322], [2.086, 8.956, 7.32], [4.171, 5.896, 9.302], [8.351, 5.896, 9.302], [8.35, 11.633, 9.408], [4.173, 11.632, 9.408], [2.086, 1.392, 9.375], [6.261, 1.391, 9.368], [6.261, 7.461, 9.474], [2.085, 7.463, 9.472], [4.167, 4.385, 11.233], [8.351, 4.385, 11.232], [6.259, 3.088, 11.329], [2.084, 3.074, 11.351], [8.351, 10.343, 11.59], [4.169, 10.343, 11.591], [6.26, 8.959, 11.688], [2.085, 8.944, 11.695], [0.011, 5.666, 13.289], [4.16, 5.667, 13.288], [8.346, 0.291, 13.344], [4.17, 0.291, 13.345], [6.258, 1.831, 13.584], [2.083, 1.831, 13.623], [6.262, 7.165, 13.669], [2.085, 7.188, 13.711], [8.349, 4.497, 15.891], [4.174, 4.497, 15.89], [6.265, 2.542, 16.046], [2.088, 2.558, 16.096], [4.212, 8.525, 16.19], [8.295, 8.525, 16.191], [8.312, 0.298, 16.182], [4.193, 0.3, 16.184], [6.252, 6.647, 16.248], [2.075, 6.633, 16.296], [6.252, 10.385, 16.7], [4.203, 2.516, 17.684], [-0.029, 2.514, 17.684], [6.261, 4.493, 17.663], [2.086, 4.502, 17.679], [2.076, 0.491, 17.792], [4.194, 6.385, 17.764], [8.312, 6.385, 17.765], [6.256, 0.722, 17.871], [2.079, 8.525, 17.918], [6.255, 8.362, 18.046], [0.058, 10.343, 18.082], [4.09, 10.342, 18.08], [4.153, 0.616, 19.417], [4.134, 8.272, 19.435], [4.156, 4.445, 19.349], [8.357, 0.617, 19.419], [8.379, 8.271, 19.435], [8.361, 4.445, 19.349], [2.084, 2.531, 19.511], [2.075, 10.43, 19.732], [2.08, 6.381, 19.581], [6.259, 2.61, 19.594], [6.25, 10.462, 19.688], [6.256, 6.337, 19.636], [4.17, 0.56, 22.061], [4.171, 8.394, 22.048], [4.157, 4.486, 22.01], [8.346, 0.56, 22.061], [8.338, 8.394, 22.047], [8.362, 4.486, 22.009], [2.082, 2.537, 22.198], [2.085, 10.379, 22.304], [2.086, 6.428, 22.224], [6.257, 2.535, 22.236], [6.26, 10.378, 22.279], [6.262, 6.432, 22.244], [2.081, 0.581, 23.837], [2.076, 8.384, 23.836], [2.084, 4.48, 23.838], [6.256, 0.57, 23.837], [6.252, 8.392, 23.84], [6.26, 4.488, 23.839], [4.163, 2.553, 23.819], [4.176, 10.364, 23.823], [4.174, 6.415, 23.818], [8.35, 2.554, 23.819], [8.345, 10.364, 23.822], [8.352, 6.415, 23.818], [4.168, 0.55, 25.371], [4.163, 8.369, 25.41], [4.167, 4.495, 25.453], [8.344, 0.549, 25.371], [8.34, 8.369, 25.41], [8.353, 4.495, 25.453], [2.08, 2.532, 25.625], [2.084, 10.372, 25.6], [2.086, 6.446, 25.648], [6.256, 2.535, 25.618], [6.26, 10.374, 25.601], [6.261, 6.446, 25.647], [4.176, 0.6, 27.947], [4.186, 8.339, 28.042], [4.157, 4.511, 28.11], [8.355, 0.6, 27.947], [8.364, 8.339, 28.042], [8.333, 4.511, 28.11], [2.086, 2.589, 28.262], [2.097, 10.237, 28.222], [2.069, 6.393, 28.294], [6.262, 2.592, 28.258], [6.273, 10.239, 28.227], [6.245, 6.392, 28.29]]}}, {"contact_face": "(001)", "contact_strains_percent": [4.3, -1.7], "area_angstrom2": 98.6, "formula": "As24Cu69Ga51Sb65", "electron_barrier_eV": 0.09, "hole_barrier_eV": 0.32, "interface_energy_J_per_m2": 0.6, "k_mesh": [4, 2, 1], "largest_force_eV_per_angstrom": 0.048, "relaxation_settled": true, "thickest_mixed_layer_angstrom": 0.0, "contact_atoms": 105, "contact_atoms_over_3.6_angstrom_from_the_semiconductors": 86, "structure_from_the_learned_potential": {"lattice_angstrom": [[0.0, 5.905, 0.0], [-16.703, 0.0, 0.0], [-5.116, -0.02, 45.576]], "species": ["Cu", "Cu", "Cu", "Cu", "Cu", "Cu", "Cu", "Cu", "Cu", "Cu", "Cu", "Cu", "Cu", "Sb", "Sb", "Sb", "Sb", "Cu", "Cu", "Cu", "Sb", "Sb", "Ga", "Sb", "Sb", "Ga", "Sb", "Sb", "Ga", "Ga", "As", "As", "As", "As", "Ga", "Ga", "Ga", "Ga", "Ga", "Ga", "Ga", "Ga", "Sb", "Sb", "Sb", "Sb", "As", "Ga", "As", "Ga", "As", "Ga", "As", "Ga", "Ga", "Sb", "Ga", "Sb", "Ga", "Sb", "Ga", "Sb", "As", "Ga", "As", "Ga", "As", "Ga", "As", "Ga", "Ga", "Sb", "Ga", "Sb", "Ga", "Sb", "Ga", "Sb", "As", "Ga", "As", "Ga", "As", "Ga", "As", "Ga", "Ga", "Sb", "Ga", "Sb", "Ga", "Sb", "Ga", "Sb", "As", "As", "As", "As", "Ga", "Ga", "Ga", "Ga", "Ga", "Ga", "Ga", "Sb", "Ga", "Sb", "Sb", "Sb", "As", "Ga", "As", "As", "Ga", "Ga", "As", "Ga", "Ga", "Ga", "Sb", "Sb", "Sb", "Sb", "Sb", "Ga", "Sb", "Sb", "Cu", "Sb", "Cu", "Cu", "Cu", "Sb", "Sb", "Sb", "Cu", "Cu", "Cu", "Cu", "Cu", "Cu", "Cu", "Cu", "Cu", "Cu", "Cu", "Cu", "Cu", "Cu", "Cu", "Cu", "Cu", "Cu", "Cu", "Sb", "Sb", "Sb", "Sb", "Sb", "Sb", "Sb", "Sb", "Sb", "Sb", "Sb", "Sb", "Cu", "Cu", "Cu", "Cu", "Cu", "Cu", "Cu", "Cu", "Cu", "Cu", "Cu", "Cu", "Cu", "Cu", "Cu", "Cu", "Cu", "Cu", "Cu", "Cu", "Cu", "Cu", "Cu", "Cu", "Sb", "Sb", "Sb", "Sb", "Sb", "Sb", "Sb", "Sb", "Sb", "Sb", "Sb", "Sb", "Cu", "Cu", "Cu", "Cu", "Cu", "Cu"], "cartesian_positions_angstrom": [[-3.974, 3.641, -15.843], [-15.166, 3.619, -15.763], [-6.967, 3.408, -15.791], [-1.334, 3.673, -15.746], [-12.463, 3.681, -15.736], [-9.637, 0.473, -15.688], [-9.65, 3.608, -15.717], [-6.96, 0.663, -15.714], [-3.988, 0.482, -15.679], [-12.476, 0.419, -15.628], [-15.14, 0.502, -15.586], [-1.356, 0.445, -15.545], [-5.579, 4.939, -14.37], [-11.041, 2.061, -14.207], [-5.438, 2.107, -14.137], [-16.61, 2.161, -14.117], [-8.209, 4.945, -14.002], [-13.739, 2.159, -14.047], [-2.729, 2.169, -14.045], [-16.533, 4.936, -13.891], [-13.758, 4.904, -13.776], [-2.848, 4.898, -13.759], [-16.669, 5.796, -11.587], [-14.639, 1.698, -11.572], [-2.043, 1.634, -11.56], [-8.356, 5.805, -11.454], [-10.527, 1.38, -11.477], [-6.193, 1.398, -11.442], [-12.741, 5.86, -11.272], [-3.998, 5.86, -11.249], [-8.35, 4.403, -9.409], [-16.694, 4.54, -9.392], [-12.56, 4.415, -9.315], [-4.129, 4.402, -9.308], [-10.47, 3.069, -9.427], [-2.009, 3.109, -9.408], [-14.675, 3.122, -9.392], [-6.228, 3.075, -9.401], [-8.354, 5.792, -7.306], [-16.702, 5.824, -7.278], [-4.154, 5.83, -7.27], [-12.541, 5.829, -7.271], [-10.436, 1.478, -7.332], [-14.626, 1.498, -7.327], [-2.07, 1.501, -7.328], [-6.266, 1.471, -7.323], [-12.527, 4.429, -5.22], [-14.615, 3.055, -5.22], [-8.351, 4.429, -5.22], [-10.439, 3.055, -5.22], [-4.176, 4.429, -5.22], [-6.264, 3.055, -5.22], [-16.703, 4.429, -5.22], [-2.088, 3.055, -5.22], [-12.527, 5.803, -3.132], [-14.615, 1.476, -3.132], [-8.351, 5.803, -3.132], [-10.439, 1.476, -3.132], [-4.176, 5.803, -3.132], [-6.264, 1.476, -3.132], [-16.703, 5.803, -3.132], [-2.088, 1.476, -3.132], [-12.527, 4.429, -1.044], [-14.615, 3.055, -1.044], [-8.351, 4.429, -1.044], [-10.439, 3.055, -1.044], [-4.176, 4.429, -1.044], [-6.264, 3.055, -1.044], [-16.703, 4.429, -1.044], [-2.088, 3.055, -1.044], [-12.527, 5.803, 1.044], [-14.615, 1.476, 1.044], [-8.351, 5.803, 1.044], [-10.439, 1.476, 1.044], [-4.176, 5.803, 1.044], [-6.264, 1.476, 1.044], [-16.703, 5.803, 1.044], [-2.088, 1.476, 1.044], [-12.527, 4.429, 3.132], [-14.615, 3.055, 3.132], [-8.351, 4.429, 3.132], [-10.439, 3.055, 3.132], [-4.176, 4.429, 3.132], [-6.264, 3.055, 3.132], [-16.703, 4.429, 3.132], [-2.088, 3.055, 3.132], [-12.527, 5.803, 5.22], [-14.615, 1.476, 5.22], [-8.351, 5.803, 5.22], [-10.439, 1.476, 5.22], [-4.176, 5.803, 5.22], [-6.264, 1.476, 5.22], [-16.703, 5.803, 5.22], [-2.088, 1.476, 5.22], [-12.514, 4.414, 7.287], [-0.013, 4.419, 7.294], [-4.188, 4.419, 7.3], [-8.35, 4.43, 7.322], [-14.619, 3.065, 7.29], [-2.102, 3.049, 7.308], [-10.418, 3.042, 7.321], [-6.276, 3.033, 7.332], [-12.494, 5.847, 9.306], [-0.022, 5.802, 9.352], [-4.194, 5.804, 9.365], [-14.622, 1.448, 9.349], [-8.367, 5.783, 9.427], [-2.099, 1.478, 9.415], [-10.421, 1.508, 9.457], [-6.287, 1.464, 9.448], [-12.523, 4.406, 11.335], [-14.615, 3.074, 11.369], [-4.202, 4.383, 11.416], [-16.69, 4.433, 11.444], [-2.089, 3.077, 11.502], [-6.316, 3.074, 11.524], [-8.359, 4.47, 11.562], [-10.408, 3.05, 11.608], [-4.301, 5.813, 13.393], [-16.572, 5.832, 13.492], [-2.092, 1.334, 13.513], [-14.729, 1.804, 13.629], [-12.704, 5.726, 13.664], [-6.212, 1.65, 13.722], [-10.391, 1.5, 13.758], [-8.248, 5.699, 13.786], [-4.971, 4.884, 15.959], [-16.207, 4.936, 16.067], [-7.758, 4.925, 16.113], [-10.46, 4.839, 16.129], [-5.087, 2.11, 16.193], [-13.356, 4.913, 16.227], [-10.605, 2.093, 16.299], [-7.856, 2.098, 16.342], [-2.326, 2.058, 16.273], [-13.305, 2.075, 16.348], [-2.208, 4.917, 16.589], [-6.39, 0.446, 17.822], [-14.798, 0.494, 17.814], [-3.776, 0.503, 17.839], [-0.758, 0.619, 17.829], [-14.779, 3.56, 17.899], [-0.727, 3.404, 17.875], [-11.889, 0.41, 17.891], [-6.426, 3.596, 17.96], [-9.205, 0.439, 17.92], [-3.789, 3.543, 17.957], [-11.918, 3.619, 18.033], [-9.195, 3.598, 18.077], [-10.569, 5.044, 19.625], [-7.802, 1.947, 19.435], [-16.172, 4.999, 19.469], [-13.36, 1.959, 19.388], [-5.037, 5.035, 19.569], [-2.266, 1.997, 19.412], [-13.407, 5.02, 19.71], [-10.592, 1.991, 19.683], [-2.221, 4.98, 19.61], [-16.125, 2.003, 19.643], [-7.763, 5.032, 19.764], [-5.049, 1.994, 19.66], [-10.585, 4.978, 22.197], [-7.803, 2.032, 22.094], [-16.169, 4.978, 22.116], [-13.366, 2.03, 22.068], [-5.008, 4.981, 22.174], [-2.243, 2.027, 22.06], [-13.38, 4.977, 22.338], [-10.59, 2.034, 22.318], [-2.245, 4.981, 22.288], [-16.169, 2.036, 22.261], [-7.781, 4.979, 22.396], [-5.003, 2.034, 22.29], [-12.0, 3.469, 23.898], [-9.192, 0.596, 23.907], [-0.861, 3.476, 23.864], [-14.789, 0.588, 23.869], [-6.382, 3.443, 23.908], [-3.623, 0.595, 23.9], [-11.996, 0.585, 23.895], [-9.193, 3.46, 23.906], [-0.858, 0.579, 23.868], [-14.786, 3.467, 23.869], [-6.381, 0.616, 23.915], [-3.616, 3.463, 23.893], [-10.591, 4.972, 25.454], [-7.799, 2.035, 25.507], [-16.167, 4.971, 25.437], [-13.386, 2.027, 25.477], [-5.012, 4.969, 25.462], [-2.236, 2.03, 25.505], [-13.393, 4.978, 25.617], [-10.593, 2.029, 25.695], [-2.235, 4.978, 25.616], [-16.182, 2.031, 25.679], [-7.791, 4.976, 25.601], [-4.997, 2.038, 25.745], [-10.632, 5.006, 28.087], [-7.768, 2.005, 28.15], [-16.155, 5.001, 28.061], [-13.462, 2.006, 28.067], [-4.998, 5.063, 28.123], [-2.202, 2.015, 28.158], [-13.364, 4.989, 28.252], [-10.538, 1.979, 28.323], [-2.245, 5.067, 28.216], [-16.183, 2.0, 28.361], [-7.754, 5.098, 28.181], [-5.022, 1.947, 28.441]]}, "structure_relaxed_in_r2scan": {"lattice_angstrom": [[0.0, 5.905, 0.0], [-16.703, 0.0, 0.0], [-5.121, -0.021, 45.446]], "species": ["Cu", "Cu", "Cu", "Cu", "Cu", "Cu", "Cu", "Cu", "Cu", "Cu", "Cu", "Cu", "Cu", "Sb", "Sb", "Sb", "Sb", "Cu", "Cu", "Cu", "Sb", "Sb", "Ga", "Sb", "Sb", "Ga", "Sb", "Sb", "Ga", "Ga", "As", "As", "As", "As", "Ga", "Ga", "Ga", "Ga", "Ga", "Ga", "Ga", "Ga", "Sb", "Sb", "Sb", "Sb", "As", "Ga", "As", "Ga", "As", "Ga", "As", "Ga", "Ga", "Sb", "Ga", "Sb", "Ga", "Sb", "Ga", "Sb", "As", "Ga", "As", "Ga", "As", "Ga", "As", "Ga", "Ga", "Sb", "Ga", "Sb", "Ga", "Sb", "Ga", "Sb", "As", "Ga", "As", "Ga", "As", "Ga", "As", "Ga", "Ga", "Sb", "Ga", "Sb", "Ga", "Sb", "Ga", "Sb", "As", "As", "As", "As", "Ga", "Ga", "Ga", "Ga", "Ga", "Ga", "Ga", "Sb", "Ga", "Sb", "Sb", "Sb", "As", "Ga", "As", "As", "Ga", "Ga", "As", "Ga", "Ga", "Ga", "Sb", "Sb", "Sb", "Sb", "Sb", "Ga", "Sb", "Sb", "Cu", "Sb", "Cu", "Cu", "Cu", "Sb", "Sb", "Sb", "Cu", "Cu", "Cu", "Cu", "Cu", "Cu", "Cu", "Cu", "Cu", "Cu", "Cu", "Cu", "Cu", "Cu", "Cu", "Cu", "Cu", "Cu", "Cu", "Sb", "Sb", "Sb", "Sb", "Sb", "Sb", "Sb", "Sb", "Sb", "Sb", "Sb", "Sb", "Cu", "Cu", "Cu", "Cu", "Cu", "Cu", "Cu", "Cu", "Cu", "Cu", "Cu", "Cu", "Cu", "Cu", "Cu", "Cu", "Cu", "Cu", "Cu", "Cu", "Cu", "Cu", "Cu", "Cu", "Sb", "Sb", "Sb", "Sb", "Sb", "Sb", "Sb", "Sb", "Sb", "Sb", "Sb", "Sb", "Cu", "Cu", "Cu", "Cu", "Cu", "Cu"], "cartesian_positions_angstrom": [[-3.945, 3.656, -15.799], [-15.176, 3.614, -15.745], [-6.973, 3.387, -15.768], [-1.319, 3.673, -15.725], [-12.47, 3.687, -15.704], [-9.64, 0.473, -15.641], [-9.647, 3.604, -15.685], [-6.959, 0.682, -15.663], [-3.948, 0.459, -15.602], [-12.491, 0.408, -15.575], [-15.152, 0.501, -15.562], [-1.331, 0.439, -15.519], [-5.574, 4.913, -14.389], [-11.044, 2.065, -14.191], [-5.424, 2.114, -14.134], [-16.601, 2.149, -14.112], [-8.214, 4.952, -14.016], [-13.752, 2.159, -14.093], [-2.728, 2.158, -14.079], [-16.526, 4.912, -13.892], [-13.792, 4.883, -13.768], [-2.777, 4.863, -13.726], [-16.681, 5.818, -11.615], [-14.626, 1.714, -11.603], [-2.056, 1.667, -11.585], [-8.362, 5.801, -11.465], [-10.536, 1.366, -11.479], [-6.198, 1.388, -11.457], [-12.755, 5.849, -11.283], [-3.986, 5.866, -11.251], [-8.357, 4.406, -9.418], [-16.701, 4.558, -9.392], [-12.569, 4.413, -9.308], [-4.136, 4.408, -9.299], [-10.481, 3.076, -9.442], [-2.013, 3.117, -9.418], [-14.688, 3.123, -9.407], [-6.229, 3.086, -9.424], [-8.356, 5.794, -7.316], [-16.705, 5.821, -7.279], [-4.159, 5.841, -7.271], [-12.543, 5.838, -7.273], [-10.437, 1.484, -7.34], [-14.633, 1.501, -7.334], [-2.07, 1.507, -7.335], [-6.272, 1.48, -7.336], [-12.527, 4.429, -5.22], [-14.615, 3.055, -5.22], [-8.351, 4.429, -5.22], [-10.439, 3.055, -5.22], [-4.176, 4.429, -5.22], [-6.264, 3.055, -5.22], [-16.703, 4.429, -5.22], [-2.088, 3.055, -5.22], [-12.527, 5.803, -3.132], [-14.615, 1.476, -3.132], [-8.351, 5.803, -3.132], [-10.439, 1.476, -3.132], [-4.176, 5.803, -3.132], [-6.264, 1.476, -3.132], [-16.703, 5.803, -3.132], [-2.088, 1.476, -3.132], [-12.527, 4.429, -1.044], [-14.615, 3.055, -1.044], [-8.351, 4.429, -1.044], [-10.439, 3.055, -1.044], [-4.176, 4.429, -1.044], [-6.264, 3.055, -1.044], [-16.703, 4.429, -1.044], [-2.088, 3.055, -1.044], [-12.527, 5.803, 1.044], [-14.615, 1.476, 1.044], [-8.351, 5.803, 1.044], [-10.439, 1.476, 1.044], [-4.176, 5.803, 1.044], [-6.264, 1.476, 1.044], [-16.703, 5.803, 1.044], [-2.088, 1.476, 1.044], [-12.527, 4.429, 3.132], [-14.615, 3.055, 3.132], [-8.351, 4.429, 3.132], [-10.439, 3.055, 3.132], [-4.176, 4.429, 3.132], [-6.264, 3.055, 3.132], [-16.703, 4.429, 3.132], [-2.088, 3.055, 3.132], [-12.527, 5.803, 5.22], [-14.615, 1.476, 5.22], [-8.351, 5.803, 5.22], [-10.439, 1.476, 5.22], [-4.176, 5.803, 5.22], [-6.264, 1.476, 5.22], [-16.703, 5.803, 5.22], [-2.088, 1.476, 5.22], [-12.513, 4.42, 7.287], [-0.01, 4.425, 7.303], [-4.186, 4.427, 7.307], [-8.349, 4.436, 7.316], [-14.616, 3.063, 7.302], [-2.1, 3.053, 7.318], [-10.416, 3.044, 7.329], [-6.276, 3.032, 7.342], [-12.487, 5.853, 9.311], [-0.021, 5.811, 9.372], [-4.182, 5.816, 9.379], [-14.619, 1.454, 9.373], [-8.363, 5.775, 9.436], [-2.092, 1.493, 9.438], [-10.41, 1.513, 9.465], [-6.285, 1.465, 9.462], [-12.506, 4.408, 11.332], [-14.604, 3.09, 11.402], [-4.187, 4.395, 11.428], [-16.681, 4.445, 11.466], [-2.079, 3.084, 11.544], [-6.304, 3.081, 11.543], [-8.344, 4.489, 11.57], [-10.39, 3.046, 11.627], [-4.297, 5.822, 13.422], [-16.562, 5.833, 13.54], [-2.077, 1.336, 13.562], [-14.667, 1.761, 13.651], [-12.654, 5.687, 13.676], [-6.181, 1.687, 13.761], [-10.366, 1.512, 13.799], [-8.204, 5.711, 13.829], [-5.034, 4.866, 15.976], [-16.186, 4.935, 16.12], [-7.755, 4.899, 16.145], [-10.438, 4.833, 16.117], [-5.121, 2.126, 16.253], [-13.375, 4.934, 16.283], [-10.635, 2.087, 16.333], [-7.876, 2.09, 16.404], [-2.351, 2.069, 16.311], [-13.32, 2.072, 16.382], [-2.201, 4.891, 16.631], [-6.4, 0.444, 17.835], [-14.807, 0.51, 17.825], [-3.804, 0.476, 17.808], [-0.764, 0.63, 17.813], [-14.784, 3.54, 17.927], [-0.717, 3.388, 17.886], [-11.872, 0.386, 17.874], [-6.433, 3.59, 18.008], [-9.211, 0.413, 17.913], [-3.821, 3.569, 17.966], [-11.905, 3.641, 18.012], [-9.195, 3.622, 18.079], [-10.568, 5.052, 19.633], [-7.84, 1.939, 19.417], [-16.182, 5.008, 19.459], [-13.339, 1.959, 19.356], [-5.05, 5.063, 19.574], [-2.3, 1.998, 19.366], [-13.409, 5.029, 19.672], [-10.615, 1.991, 19.644], [-2.21, 4.995, 19.567], [-16.137, 1.982, 19.631], [-7.772, 5.05, 19.758], [-5.033, 1.98, 19.637], [-10.588, 4.971, 22.198], [-7.823, 2.022, 22.071], [-16.158, 4.969, 22.116], [-13.342, 2.016, 22.063], [-5.017, 4.973, 22.166], [-2.248, 2.019, 22.034], [-13.375, 4.967, 22.335], [-10.594, 2.026, 22.291], [-2.244, 4.985, 22.26], [-16.162, 2.026, 22.241], [-7.793, 4.972, 22.399], [-5.014, 2.033, 22.254], [-11.986, 3.453, 23.882], [-9.192, 0.603, 23.88], [-0.863, 3.468, 23.821], [-14.781, 0.591, 23.839], [-6.393, 3.43, 23.869], [-3.635, 0.602, 23.853], [-11.983, 0.584, 23.878], [-9.2, 3.442, 23.881], [-0.86, 0.574, 23.826], [-14.78, 3.449, 23.839], [-6.39, 0.626, 23.876], [-3.62, 3.448, 23.84], [-10.592, 4.972, 25.413], [-7.804, 2.039, 25.466], [-16.165, 4.968, 25.383], [-13.391, 2.018, 25.434], [-5.011, 4.963, 25.381], [-2.234, 2.029, 25.444], [-13.394, 4.97, 25.552], [-10.58, 2.019, 25.664], [-2.24, 4.975, 25.538], [-16.201, 2.024, 25.616], [-7.795, 4.972, 25.538], [-4.999, 2.032, 25.681], [-10.651, 5.017, 28.067], [-7.776, 1.995, 28.102], [-16.155, 5.011, 28.016], [-13.489, 1.986, 28.016], [-4.992, 5.073, 28.046], [-2.183, 2.007, 28.1], [-13.355, 4.994, 28.19], [-10.49, 1.972, 28.293], [-2.264, 5.069, 28.136], [-16.194, 1.998, 28.312], [-7.737, 5.107, 28.103], [-5.032, 1.948, 28.358]]}}, {"contact_face": "(100)", "contact_strains_percent": [4.3, -2.4], "area_angstrom2": 74.0, "formula": "As18Cu42Ga39Sb41", "electron_barrier_eV": 0.17, "hole_barrier_eV": 0.24, "interface_energy_J_per_m2": 0.63, "k_mesh": [4, 4, 1], "largest_force_eV_per_angstrom": 0.102, "relaxation_settled": true, "thickest_mixed_layer_angstrom": 0.0, "contact_atoms": 62, "contact_atoms_over_3.6_angstrom_from_the_semiconductors": 45, "structure_from_the_learned_potential": {"lattice_angstrom": [[4.176, 5.905, 0.0], [-8.351, 5.905, 0.0], [-2.227, -1.709, 41.468]], "species": ["Sb", "Sb", "Cu", "Cu", "Cu", "Sb", "Cu", "Cu", "Cu", "Cu", "Cu", "Cu", "Cu", "Cu", "Sb", "Sb", "Cu", "Cu", "Ga", "Sb", "Sb", "Ga", "Sb", "Ga", "As", "As", "Ga", "As", "Ga", "Ga", "Ga", "Ga", "Ga", "Sb", "Sb", "Sb", "As", "Ga", "As", "Ga", "As", "Ga", "Ga", "Sb", "Ga", "Sb", "Ga", "Sb", "As", "Ga", "As", "Ga", "As", "Ga", "Ga", "Sb", "Ga", "Sb", "Ga", "Sb", "As", "Ga", "As", "Ga", "As", "Ga", "Ga", "Sb", "Ga", "Sb", "Ga", "Sb", "As", "As", "As", "Ga", "Ga", "Ga", "Ga", "Ga", "Ga", "Sb", "Sb", "Sb", "As", "Ga", "Ga", "As", "As", "Ga", "Sb", "Ga", "Ga", "Sb", "Ga", "Sb", "Sb", "Cu", "Cu", "Sb", "Cu", "Cu", "Cu", "Sb", "Cu", "Cu", "Cu", "Cu", "Sb", "Cu", "Sb", "Cu", "Sb", "Sb", "Sb", "Sb", "Cu", "Cu", "Cu", "Cu", "Cu", "Cu", "Sb", "Sb", "Sb", "Cu", "Cu", "Cu", "Cu", "Cu", "Cu", "Sb", "Sb", "Sb", "Cu", "Cu", "Cu", "Cu", "Cu", "Cu"], "cartesian_positions_angstrom": [[-2.588, 10.894, -15.692], [-1.206, 6.968, -15.684], [-4.358, 5.89, -15.708], [1.282, 7.675, -15.745], [2.356, 3.95, -15.584], [-0.022, 2.871, -15.59], [-2.312, 4.373, -15.64], [-3.705, 8.39, -15.547], [3.405, 6.226, -15.618], [-0.684, 5.023, -13.882], [-2.934, 6.527, -13.824], [1.66, 5.967, -13.832], [-2.165, 8.875, -13.711], [-1.933, 2.77, -13.683], [-4.082, 4.212, -13.568], [-4.529, 10.169, -13.403], [-0.069, 1.196, -13.376], [1.171, 3.542, -13.236], [0.099, 5.613, -11.653], [-6.278, 7.478, -11.71], [-1.921, 7.426, -11.566], [-4.105, 5.923, -11.427], [2.063, 7.443, -11.471], [-4.165, 11.813, -11.12], [0.024, 4.458, -9.425], [-4.189, 4.507, -9.374], [-6.323, 8.903, -9.468], [-4.188, 10.246, -9.282], [-2.048, 8.971, -9.42], [-2.09, 3.16, -9.389], [0.018, 5.809, -7.317], [-4.18, 11.712, -7.272], [-4.179, 5.832, -7.278], [2.093, 7.407, -7.336], [-6.275, 7.386, -7.324], [-2.07, 7.384, -7.322], [-4.176, 4.429, -5.22], [-2.088, 8.96, -5.22], [-4.176, 10.334, -5.22], [2.088, 3.055, -5.22], [0.0, 4.429, -5.22], [-2.088, 3.055, -5.22], [-4.176, 5.803, -3.132], [-2.088, 7.381, -3.132], [-4.176, 11.708, -3.132], [-6.264, 7.381, -3.132], [0.0, 5.803, -3.132], [2.088, 7.381, -3.132], [-4.176, 4.429, -1.044], [-2.088, 8.96, -1.044], [-4.176, 10.334, -1.044], [2.088, 3.055, -1.044], [0.0, 4.429, -1.044], [-2.088, 3.055, -1.044], [-4.176, 5.803, 1.044], [-2.088, 7.381, 1.044], [-4.176, 11.708, 1.044], [-6.264, 7.381, 1.044], [0.0, 5.803, 1.044], [2.088, 7.381, 1.044], [-4.176, 4.429, 3.132], [-2.088, 8.96, 3.132], [-4.176, 10.334, 3.132], [2.088, 3.055, 3.132], [0.0, 4.429, 3.132], [-2.088, 3.055, 3.132], [-4.176, 5.803, 5.22], [-2.088, 7.381, 5.22], [-4.176, 11.708, 5.22], [-6.264, 7.381, 5.22], [0.0, 5.803, 5.22], [2.088, 7.381, 5.22], [-0.007, 4.411, 7.281], [-4.182, 4.415, 7.301], [-4.169, 10.35, 7.319], [-2.097, 8.956, 7.306], [-6.252, 8.965, 7.31], [-2.097, 3.04, 7.318], [-0.015, 5.776, 9.35], [-4.157, 11.754, 9.396], [-4.191, 5.784, 9.384], [-2.109, 7.366, 9.394], [-6.232, 7.41, 9.42], [2.066, 7.361, 9.414], [-0.008, 4.332, 11.373], [-2.132, 9.015, 11.449], [-6.191, 9.034, 11.49], [-4.158, 10.462, 11.535], [-4.221, 4.417, 11.479], [-2.172, 3.014, 11.518], [-2.148, 7.122, 13.284], [0.073, 5.722, 13.371], [-8.268, 6.154, 13.491], [-6.039, 7.545, 13.657], [-4.185, 5.403, 13.802], [1.985, 7.525, 13.77], [-0.479, 4.258, 15.601], [-3.044, 3.521, 15.539], [-4.601, 7.192, 15.95], [-2.101, 8.131, 15.92], [1.593, 2.623, 15.938], [-5.238, 4.686, 15.902], [0.388, 6.922, 15.826], [-7.721, 5.836, 16.184], [1.04, 4.675, 17.681], [-0.235, 8.697, 17.71], [-1.057, 6.138, 17.634], [-5.918, 6.601, 17.97], [-5.034, 9.233, 17.814], [0.255, 2.106, 17.912], [-3.514, 5.318, 17.798], [-2.53, 10.026, 17.921], [1.994, 7.22, 17.84], [-1.966, 8.069, 19.744], [-7.557, 6.071, 20.001], [-0.592, 4.117, 19.748], [-4.444, 7.2, 19.919], [2.478, 5.226, 19.715], [-3.032, 3.209, 19.785], [-5.182, 4.707, 19.811], [1.738, 2.725, 19.863], [0.305, 6.658, 19.783], [-3.544, 5.286, 21.778], [-4.968, 9.202, 21.859], [2.018, 7.247, 21.765], [-5.898, 6.649, 21.998], [1.052, 4.708, 21.766], [-0.313, 8.642, 21.78], [-1.102, 6.134, 21.808], [-2.478, 10.057, 21.837], [0.305, 2.224, 21.866], [-1.932, 8.04, 23.783], [-7.546, 6.031, 24.017], [-0.547, 4.036, 23.826], [-4.387, 7.179, 23.943], [2.517, 5.167, 23.772], [-3.038, 3.207, 23.84], [-5.126, 4.69, 23.783], [1.768, 2.647, 23.914], [0.396, 6.642, 23.732]]}, "structure_relaxed_in_r2scan": {"lattice_angstrom": [[4.176, 5.905, 0.0], [-8.351, 5.905, 0.0], [-2.243, -1.726, 41.435]], "species": ["Sb", "Sb", "Cu", "Cu", "Cu", "Sb", "Cu", "Cu", "Cu", "Cu", "Cu", "Cu", "Cu", "Cu", "Sb", "Sb", "Cu", "Cu", "Ga", "Sb", "Sb", "Ga", "Sb", "Ga", "As", "As", "Ga", "As", "Ga", "Ga", "Ga", "Ga", "Ga", "Sb", "Sb", "Sb", "As", "Ga", "As", "Ga", "As", "Ga", "Ga", "Sb", "Ga", "Sb", "Ga", "Sb", "As", "Ga", "As", "Ga", "As", "Ga", "Ga", "Sb", "Ga", "Sb", "Ga", "Sb", "As", "Ga", "As", "Ga", "As", "Ga", "Ga", "Sb", "Ga", "Sb", "Ga", "Sb", "As", "As", "As", "Ga", "Ga", "Ga", "Ga", "Ga", "Ga", "Sb", "Sb", "Sb", "As", "Ga", "Ga", "As", "As", "Ga", "Sb", "Ga", "Ga", "Sb", "Ga", "Sb", "Sb", "Cu", "Cu", "Sb", "Cu", "Cu", "Cu", "Sb", "Cu", "Cu", "Cu", "Cu", "Sb", "Cu", "Sb", "Cu", "Sb", "Sb", "Sb", "Sb", "Cu", "Cu", "Cu", "Cu", "Cu", "Cu", "Sb", "Sb", "Sb", "Cu", "Cu", "Cu", "Cu", "Cu", "Cu", "Sb", "Sb", "Sb", "Cu", "Cu", "Cu", "Cu", "Cu", "Cu"], "cartesian_positions_angstrom": [[-2.591, 10.903, -15.591], [-1.173, 6.975, -15.681], [-4.362, 5.899, -15.705], [1.305, 7.704, -15.723], [2.361, 3.957, -15.549], [-0.016, 2.9, -15.607], [-2.308, 4.391, -15.606], [-3.687, 8.396, -15.555], [3.414, 6.232, -15.617], [-0.679, 5.042, -13.884], [-2.915, 6.525, -13.828], [1.68, 5.968, -13.838], [-2.194, 8.917, -13.665], [-1.869, 2.783, -13.646], [-4.062, 4.189, -13.567], [-4.587, 10.118, -13.346], [-0.037, 1.162, -13.397], [1.128, 3.541, -13.22], [0.104, 5.595, -11.658], [-6.298, 7.479, -11.703], [-1.927, 7.411, -11.553], [-4.118, 5.936, -11.448], [2.057, 7.426, -11.457], [-4.175, 11.808, -11.104], [0.013, 4.459, -9.413], [-4.196, 4.516, -9.382], [-6.336, 8.896, -9.46], [-4.195, 10.238, -9.271], [-2.052, 8.974, -9.417], [-2.105, 3.167, -9.396], [0.017, 5.808, -7.312], [-4.183, 11.711, -7.27], [-4.175, 5.831, -7.279], [2.091, 7.412, -7.342], [-6.275, 7.382, -7.32], [-2.069, 7.386, -7.324], [-4.176, 4.429, -5.22], [-2.088, 8.96, -5.22], [-4.176, 10.334, -5.22], [2.088, 3.055, -5.22], [0.0, 4.429, -5.22], [-2.088, 3.055, -5.22], [-4.176, 5.803, -3.132], [-2.088, 7.381, -3.132], [-4.176, 11.708, -3.132], [-6.264, 7.381, -3.132], [0.0, 5.803, -3.132], [2.088, 7.381, -3.132], [-4.176, 4.429, -1.044], [-2.088, 8.96, -1.044], [-4.176, 10.334, -1.044], [2.088, 3.055, -1.044], [0.0, 4.429, -1.044], [-2.088, 3.055, -1.044], [-4.176, 5.803, 1.044], [-2.088, 7.381, 1.044], [-4.176, 11.708, 1.044], [-6.264, 7.381, 1.044], [0.0, 5.803, 1.044], [2.088, 7.381, 1.044], [-4.176, 4.429, 3.132], [-2.088, 8.96, 3.132], [-4.176, 10.334, 3.132], [2.088, 3.055, 3.132], [0.0, 4.429, 3.132], [-2.088, 3.055, 3.132], [-4.176, 5.803, 5.22], [-2.088, 7.381, 5.22], [-4.176, 11.708, 5.22], [-6.264, 7.381, 5.22], [0.0, 5.803, 5.22], [2.088, 7.381, 5.22], [-0.01, 4.412, 7.277], [-4.183, 4.418, 7.296], [-4.173, 10.349, 7.307], [-2.099, 8.955, 7.305], [-6.258, 8.961, 7.318], [-2.101, 3.038, 7.32], [-0.015, 5.779, 9.344], [-4.162, 11.752, 9.376], [-4.185, 5.778, 9.382], [-2.107, 7.37, 9.392], [-6.23, 7.402, 9.426], [2.064, 7.364, 9.415], [-0.018, 4.332, 11.361], [-2.122, 9.008, 11.453], [-6.22, 9.036, 11.482], [-4.166, 10.437, 11.494], [-4.226, 4.432, 11.475], [-2.185, 3.022, 11.518], [-2.122, 7.12, 13.279], [0.078, 5.717, 13.363], [-8.286, 6.15, 13.417], [-6.033, 7.545, 13.66], [-4.166, 5.415, 13.82], [1.977, 7.509, 13.754], [-0.49, 4.286, 15.622], [-3.027, 3.502, 15.521], [-4.622, 7.189, 15.963], [-2.105, 8.122, 15.923], [1.629, 2.706, 15.917], [-5.207, 4.655, 15.926], [0.377, 6.931, 15.842], [-7.593, 5.954, 16.111], [1.076, 4.672, 17.651], [-0.24, 8.697, 17.732], [-1.05, 6.142, 17.668], [-5.883, 6.613, 18.006], [-5.013, 9.223, 17.829], [0.258, 2.127, 17.888], [-3.51, 5.317, 17.844], [-2.554, 10.059, 17.916], [2.01, 7.196, 17.851], [-1.982, 8.059, 19.774], [-7.564, 6.075, 19.971], [-0.568, 4.108, 19.717], [-4.443, 7.164, 19.962], [2.453, 5.224, 19.72], [-3.028, 3.232, 19.809], [-5.192, 4.67, 19.806], [1.75, 2.712, 19.866], [0.294, 6.692, 19.787], [-3.548, 5.265, 21.775], [-4.98, 9.176, 21.877], [2.022, 7.237, 21.748], [-5.918, 6.637, 22.014], [1.046, 4.685, 21.771], [-0.314, 8.62, 21.796], [-1.11, 6.115, 21.792], [-2.483, 10.042, 21.82], [0.304, 2.212, 21.862], [-1.954, 8.056, 23.786], [-7.563, 5.996, 23.995], [-0.562, 4.045, 23.82], [-4.392, 7.198, 23.936], [2.489, 5.176, 23.765], [-3.056, 3.224, 23.845], [-5.141, 4.696, 23.776], [1.754, 2.636, 23.919], [0.377, 6.664, 23.702]]}}], "notes_on_the_results": {"notes": ["at electron barriers under 0.19 eV the Fermi level is inside r²SCAN's own conduction band, whose electrons may hold the barrier up"]}, "run_times": ["structure search with the learned potential PET-MAD, 5 runs (98 to 209 atoms): 432 to 813 s each on 16 vCPUs (AMD EPYC).", "r²SCAN relaxation in our DFT code, 2 runs (98 to 140 atoms): 100 to 454 s each on 16 vCPUs (AMD EPYC, Intel Xeon).", "r²SCAN single point in our DFT code (98 atoms): 1,078 s on 16 vCPUs (Intel Xeon).", "r²SCAN relaxation in our DFT code, 2 runs (209 atoms): 257 to 428 s each on 60 vCPUs (AMD EPYC, Intel Xeon).", "r²SCAN single point in our DFT code, 3 runs (140 to 209 atoms): 199 to 243 s each on 60 vCPUs (AMD EPYC, Intel Xeon)."]}